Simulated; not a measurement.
{"formula": "La8Sn5Bi", "space_group": "I-4", "property": "plasma frequency and Fermi velocity", "method": {"name": "r²SCAN", "program": "The DFT code and BoltzTraP2 26.3.1", "known_error": "In our tests on 28 metals, its plasma frequencies missed the measured ones by 13% in the median and were mostly too high, most of all in the magnets Fe and FeSn, at 1.7 and 2.6 times the measured."}, "notes": ["BoltzTraP2 interpolated the bands from 186 irreducible k-points. The sums over the Fermi surface are at 300 K, without spin–orbit coupling. The plasma frequency is Drude's, unscreened. All electrons are taken to have one mean free path λ, which isn't calculated. Correlations that make electrons heavier are left out."], "structure": {"cell": {"a": 9.852, "c": 9.848}, "sites": [["La", "8g", 0.07, 0.3179, 0.9412], ["La", "8g", 0.0711, 0.1769, 0.3059], ["Sn", "2a", 0, 0, 0], ["Sn", "8g", 0.1259, 0.2496, 0.6237], ["Bi", "2c", 0, 0.5, 0.25]], "relaxed_in": "r²SCAN", "starting_structure": "a calculated one from the Alexandria database"}, "values": {"plasma_frequency_eV": 1.23, "rms_fermi_velocity_1e5_m_per_s": 1.39, "resistivity_times_mean_free_path_1e-16_ohm_m2": 50.4, "lowest_plasma_frequency_eV": 1.16, "highest_plasma_frequency_eV": 1.35, "resistivity_times_mean_free_path_along_best_axis_1e-16_ohm_m2": 43.4, "resistivity_times_mean_free_path_along_worst_axis_1e-16_ohm_m2": 54.9}, "ground_state": {"method": "r²SCAN", "program": "dft", "energy_above_hull_meV_per_atom": 2, "magnetic_order": "none"}, "notes_on_the_results": {"notes": ["The plasma frequency is 1.16 eV in the ab plane and 1.35 along c, with a root mean square of 1.23. On their own k-mesh, these sums have 1.02 states per eV and atom at the Fermi level.", "The resistivity times λ is 54.9 × 10⁻¹⁶ Ω m² in the ab plane and 43.4 along c, with a harmonic mean of 50.4."]}, "run_times": {"this_property": ["r²SCAN single point with band energies, 5 runs (14 atoms, 96 k-points): from 21 s (bands at 32 k-points) to 1.9 min (bands at 320 k-points) on 16 vCPUs (AMD EPYC), summing to 5.9 min.", "BoltzTraP2, band interpolation and Boltzmann transport, 3 runs (14 atoms, 9 bands): from 3 s (32 irreducible k-points) to 4 s (186 irreducible k-points) on 4 vCPUs (AMD EPYC), summing to 10 s.", "Together these used 95 vCPU-minutes."]}}